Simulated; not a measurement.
{"formula": "Y2Rh9B6", "space_group": "P6/mmm", "property": "electric field gradients and quadrupole couplings", "method": {"name": "r²SCAN", "program": "dft", "known_error": "In our tests on 74 crystals, 83 quadrupole couplings of various elements lay typically 10% from the measured ones, and within 25% four times in five, though small ones can be far off."}, "notes": ["The gradients are for atoms at rest. Vzz is the tensor's principal value of largest size. A coupling is the size of eQVzz/h, for the isotope's tabulated quadrupole moment Q (Stone, IAEA, INDC(NDS)-0833, 2021). A site's number counts its element's sites in the structure's order."], "caution": "Some of these results are doubtful; see the notes after them.", "structure": {"cell": {"a": 5.568, "c": 8.519}, "sites": [["Y", "2e", 0, 0, 0.2062], ["Rh", "3f", 0.5, 0, 0], ["Rh", "6i", 0.5, 0, 0.3359], ["B", "2d", "1/3", "2/3", 0.5], ["B", "4h", "1/3", "2/3", 0.1675]], "relaxed_in": "r²SCAN", "starting_structure": "a calculated one from the Materials Project"}, "values": {"sites": {"Y": {"Vzz_1e21_V_per_m2": 8.34, "asymmetry": 0.0}, "Rh1": {"Vzz_1e21_V_per_m2": -1.26, "asymmetry": 0.5}, "Rh2": {"Vzz_1e21_V_per_m2": 2.92, "asymmetry": 0.4}, "B1": {"Vzz_1e21_V_per_m2": 0.1, "asymmetry": 0.0, "Vzz_axis": "along c", "isotope": "11B", "quadrupole_coupling_size_MHz": 0.096, "highest_NQR_line_MHz": 0.048}, "B2": {"Vzz_1e21_V_per_m2": 0.09, "asymmetry": 0.0, "Vzz_axis": "along c", "isotope": "11B", "quadrupole_coupling_size_MHz": 0.091, "highest_NQR_line_MHz": 0.046}}}, "ground_state": {"method": "r²SCAN", "program": "dft", "energy_above_hull_meV_per_atom": 0, "magnetic_order": "none"}, "notes_on_the_results": {"notes": ["By Löwdin's projections, B1's p orbital along the axis of Vzz holds 0.80 electrons, and the two across it 0.86 each on average; B2's p orbital along the axis of Vzz holds 0.80 electrons, and the two across it 0.86 each on average. These counts move charge from anions to cations, so they compare only between sites with like neighbours, and to about 0.03 electron. In our tests an imbalance of under 0.2 electron followed the gradient poorly.", "At Y, Rh1 and Rh2, a coarser mesh of k-points may change the gradient by up to a quarter, or by 0.04 × 10²¹ V/m² where it is small."]}, "run_times": {"this_property": ["r²SCAN single point with electric field gradients (17 atoms, 1,152 k-points): 12 s on 16 vCPUs (AMD EPYC).", "r²SCAN single point with electric field gradients (17 atoms, 486 k-points): 23 s on 4 vCPUs (AMD EPYC).", "r²SCAN single point (17 atoms, 486 k-points): 33 s on 4 vCPUs (AMD EPYC).", "Together these used 6.9 vCPU-minutes."]}}